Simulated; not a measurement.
{"formula": "Cr5Si3", "space_group": "I4/mcm", "property": "electric field gradients and quadrupole couplings", "method": {"name": "r²SCAN", "program": "dft", "known_error": "In our tests on 74 crystals, none a known magnet or with a U, 83 quadrupole couplings lay typically 10% from the measured ones, but small ones can be far off, and in four salts with nearly degenerate d orbitals Fe's Mössbauer splittings were mostly 1.6 to 3 times too large."}, "notes": ["The gradients are for atoms at rest. Vzz is the tensor's principal value of largest size. A coupling is the size of eQVzz/h, for the isotope's tabulated quadrupole moment Q (Stone, IAEA, INDC(NDS)-0833, 2021). A site's number counts its element's sites in the structure's order.", "The remaining notes are on the crystal's structure and ground state.", "A real form can lie above another if it is made at high pressure or temperature. DFT can also misrank two forms, as r²SCAN puts rutile above anatase, and hcp Co above bcc.", "r²SCAN puts the magnetic metals Cr, Fe and Co too low in energy beside many of their compounds, so one that has been made can seem unstable, most of all where that element is among its competing phases.", "r²SCAN can give a metal moments that are too large, or that the real one lacks, and can choose the wrong order."], "caution": "Some of these results are doubtful; see the notes after them.", "values": {"sites": {"Cr1": {"Vzz_1e21_V_per_m2": 0.79, "asymmetry": 0.66, "Vzz_axis": "at right angles to c", "isotope": "53Cr", "quadrupole_coupling_size_MHz": 2.85, "highest_NQR_line_MHz": 1.52}, "Cr2": {"Vzz_1e21_V_per_m2": 3.01, "asymmetry": 0.89, "Vzz_axis": "along c", "isotope": "53Cr", "quadrupole_coupling_size_MHz": 10.9, "highest_NQR_line_MHz": 6.15}, "Si1": {"Vzz_1e21_V_per_m2": 2.2, "asymmetry": 0.58}, "Si2": {"Vzz_1e21_V_per_m2": 3.08, "asymmetry": 0.76}}}, "structure": {"cell": {"a": 9.171, "c": 4.637}, "sites": [["Cr", "4b", 0, 0.5, 0.25], ["Cr", "16k", 0.078, 0.2262, 0], ["Si", "4a", 0, 0, 0.25], ["Si", "8h", 0.1647, 0.6647, 0]], "relaxed_in": "r²SCAN", "starting_structure": "a measured one from the Crystallography Open Database"}, "ground_state": {"method": "r²SCAN", "program": "dft", "energy_above_hull_meV_per_atom": 26, "magnetic_order": "antiferromagnetic"}, "notes_on_the_results": {"notes": ["By Löwdin's projections, Cr1's d orbitals hold 5.32 electrons, and dxy + dx²−y² − (dxz + dyz)/2 − dz² is −0.08, with z along the axis of Vzz; Cr2's d orbitals hold 5.33 electrons, and dxy + dx²−y² − (dxz + dyz)/2 − dz² is +0.18, with z along the axis of Vzz. These counts move charge from anions to cations, so they compare only between sites with like neighbours, and to about 0.03 electron. A positive imbalance makes Vzz more positive, but uneven p orbitals, which aren't counted, often outweigh it.", "At Si1 and Si2, a coarser mesh of k-points may change the gradient by up to a quarter, or by 0.04 × 10²¹ V/m² where it is small.", "The gradients are those of the magnetic state, whose order, uneven filling of the orbitals or slight distortion can give a site a gradient or an asymmetry that the structure's symmetry forbids. Where it makes a site's atoms differ, the largest is given. Vzz runs from +1.76 to +3.01 at Cr2. An NQR line leaves out the hyperfine field of that order, which would split it.", "Where the asymmetry is near 1, Vzz's sign and axis say little.", "The remaining notes are on the crystal's structure and ground state.", "The crystal lies 26 meV per atom above another structure of this formula, one built by analogy with a form of Mn₅Si₃, in space group P6_3/mcm.", "In its magnetic order, a distortion strains the crystal by up to 0.6% and shifts atoms by up to 0.04 Å, which is averaged out in the structure that is given."]}, "run_times": {"this_property": ["r²SCAN single point with electric field gradients, 2 runs (16 atoms, spin-polarised): 1.9 min (540 k-points) and 2.9 min (1,029 k-points) on 16 vCPUs (Intel Xeon).", "r²SCAN single point (16 atoms, 540 k-points, spin-polarised): 67 s on 16 vCPUs (AMD EPYC).", "Together these used 94 vCPU-minutes."]}}